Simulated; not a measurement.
{"formula": "Tl2ZnNiF6", "space_group": "P4/mmm", "property": "band gap", "method": {"name": "HSE06, without phonons or spin–orbit coupling, but for the values that name the coupling", "program": "dft", "known_error": "In our tests on 44 magnetic insulators of 3d metals, HSE06 missed the measured gap, mostly an edge of absorption, by 0.7 eV on average, and was usually too wide."}, "notes": ["Whether the gap is direct is judged in the zone of the magnetic cell, which is twice as large as the crystal's primitive cell and folds its bands.", "Excitations within a partly filled d shell can absorb light far below this gap.", "That is with the moments along c, and is only an estimate, since a magnet's band edges may be other states in the two methods.", "The remaining notes are on the crystal's structure and ground state.", "r²SCAN+U can choose the wrong magnetic order, or give one to a crystal that really has none."], "structure": {"cell": {"a": 5.808, "c": 4.101}, "sites": [["Tl", "2e", 0, 0.5, 0.5], ["Zn", "1a", 0, 0, 0], ["Ni", "1c", 0.5, 0.5, 0], ["F", "1b", 0, 0, 0.5], ["F", "1d", 0.5, 0.5, 0.5], ["F", "4j", 0.2514, 0.2514, 0]], "relaxed_in": "r²SCAN+U (U = 2.4 eV on Ni)", "starting_structure": "a calculated one, made by putting other elements into a structure from the Materials Project or the Crystallography Open Database and relaxing it with the learned potential PET-OMat"}, "values": {"band_gap_eV": 4.51, "gap_type": "indirect", "least_direct_gap_eV": 4.7, "band_gap_with_spin_orbit_eV": 4.44, "sizes_of_the_largest_moments_within_atomic_spheres_μB": {"Ni": 1.77}}, "ground_state": {"method": "r²SCAN+U", "program": "dft", "energy_above_hull_meV_per_atom": 1, "band_gap_eV": 3.72, "band_gap_with_spin_orbit_eV": 3.65, "magnetic_order": "antiferromagnetic"}, "notes_on_the_results": {"notes": ["The gap with spin–orbit coupling is HSE06's, less the 0.07 eV that the coupling takes from the gap in r²SCAN+U on this structure."]}, "run_times": {"this_property": ["HSE06 single point with band energies (20 atoms, 3×3×3 k-mesh, bands at 4 k-points, spin-polarised): 24 s on 16 vCPUs (AMD EPYC)."]}}